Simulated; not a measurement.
{"material": "amorphous Ti₀.₉Zr₀.₁O₂ on 4H-SiC", "family": "amorphous insulators on GaN and silicon carbide", "design": {"channel": "4H-SiC", "host": "Ti", "guest": "Zr", "share": 0.1, "nitrogen": 0}, "what": "one periodic stack of amorphous Ti₀.₉Zr₀.₁O₂ and 4H-SiC(0001), with two interfaces", "formula": "Ti29Zr3C120H24O76Si120", "method": "Quenched from the melt with the learned potential PET-MAD, and partly relaxed in r²SCAN with the channel's inner planes held. The barriers use this stack's line-up, HSE06 edges for the channel, and dielectric-dependent PBE0 edges for the vibrating glass. The channel is two mirrored halves, whose backs are capped with hydrogen and face each other across a gap.", "check_against_measurements": {"summary": "Barriers for holes were compared with 18 photoemission values from three groups, mostly of simple oxides on GaN. A change of insulator within one group's values was 0.63 eV off, against 1.03 eV for predicting no change, but among the metal oxides alone it was hardly better than predicting no change. Barriers for electrons failed the same check (1.6 eV off, no better than no change), and oxynitrides, the interface's own dipole and the other properties are unchecked.", "properties": {"barrier for holes": {"bar": "missed, with an error in a change of 0.63 eV, where 0.5 was allowed and predicting no change gives 1.03", "least_change_taken_as_resolved": "0.65 eV"}}, "failed": {"barrier for electrons": "an error in a change of 1.63 eV, against a bar of 0.50 and 1.60 for predicting no change"}}, "caveats": ["The hybrid's gaps of these glasses can miss those of real films by about 2 eV either way. Silica's is 9.9 eV against a measured 8.9 (Afanas'ev and Stesmans, 2000), and MgO's barriers on GaN are 2.3 eV for holes and 0.1 for electrons, against a measured 1.2 and 2.8 (Supardan and colleagues, 2019)."], "caution": "Some of these results are doubtful; see the notes after them.", "quench_ps": 13.8, "barriers_ev": {"electrons": -0.122, "holes": 1.821}, "r2scan_gap_at_one_k_point_ev": 1.943, "largest_force_left_ev_angstrom": 0.159, "structure_from_learned_potential": {"lattice_angstrom": [[9.228, 5.328, 0.0], [-9.228, 5.328, 0.0], [0.0, 0.0, 45.081]], "sites_fractional": [["Si", 0.9991, 0.5027, 0.6074], ["Si", 0.1668, 0.8354, 0.6075], ["Si", 0.9953, 0.0019, 0.6092], ["Si", 0.165, 0.3342, 0.6083], ["Si", 0.332, 0.6708, 0.6086], ["Si", 0.3319, 0.1704, 0.6079], ["Si", 0.4973, 0.5027, 0.6078], ["Si", 0.6635, 0.8345, 0.6073], ["Si", 0.4965, 0.0039, 0.6084], ["Si", 0.6613, 0.3328, 0.6089], ["Si", 0.8301, 0.6706, 0.6083], ["Si", 0.8346, 0.1692, 0.6083], ["C", 0.1658, 0.6682, 0.5936], ["C", 0.3321, 0.004, 0.5936], ["C", 0.1635, 0.1668, 0.5945], ["C", 0.3304, 0.5024, 0.5944], ["C", 0.4979, 0.8372, 0.5943], ["C", 0.4984, 0.3365, 0.5938], ["C", 0.6635, 0.6676, 0.5935], ["C", 0.8308, 0.0012, 0.5939], ["C", 0.6662, 0.1683, 0.595], ["C", 0.8297, 0.5012, 0.5953], ["C", 0.999, 0.8363, 0.5948], ["C", 0.9999, 0.3356, 0.594], ["Si", 0.1668, 0.6668, 0.552], ["Si", 0.3332, 0.0008, 0.552], ["Si", 0.1659, 0.1663, 0.5524], ["Si", 0.3326, 0.5004, 0.5523], ["Si", 0.4996, 0.8342, 0.5523], ["Si", 0.4999, 0.334, 0.5522], ["Si", 0.666, 0.6666, 0.552], ["Si", 0.833, 0.0002, 0.5522], ["Si", 0.6665, 0.1667, 0.5526], ["Si", 0.8323, 0.5001, 0.5526], ["Si", 0.9998, 0.8342, 0.5525], ["Si", 0.0002, 0.3337, 0.5522], ["C", 0.1667, 0.5, 0.5382], ["C", 0.3333, 0.8333, 0.5382], ["C", 0.1667, 1.0, 0.5382], ["C", 0.3333, 0.3333, 0.5382], ["C", 0.5, 0.6667, 0.5382], ["C", 0.5, 0.1667, 0.5382], ["C", 0.6667, 0.5, 0.5382], ["C", 0.8333, 0.8333, 0.5382], ["C", 0.6667, 1.0, 0.5382], ["C", 0.8333, 0.3333, 0.5382], ["C", 0.0, 0.6667, 0.5382], ["C", 0.0, 0.1667, 0.5382], ["Si", 0.1667, 0.5, 0.4962], ["Si", 0.3333, 0.8333, 0.4962], ["Si", 0.1667, 1.0, 0.4962], ["Si", 0.3333, 0.3333, 0.4962], ["Si", 0.5, 0.6667, 0.4962], ["Si", 0.5, 0.1667, 0.4962], ["Si", 0.6667, 0.5, 0.4962], ["Si", 0.8333, 0.8333, 0.4962], ["Si", 0.6667, 1.0, 0.4962], ["Si", 0.8333, 0.3333, 0.4962], ["Si", 0.0, 0.6667, 0.4962], ["Si", 0.0, 0.1667, 0.4962], ["C", 0.1667, 0.6667, 0.4822], ["C", 0.3333, 0.0, 0.4822], ["C", 0.1667, 0.1667, 0.4822], ["C", 0.3333, 0.5, 0.4822], ["C", 0.5, 0.8333, 0.4822], ["C", 0.5, 0.3333, 0.4822], ["C", 0.6667, 0.6667, 0.4822], ["C", 0.8333, 0.0, 0.4822], ["C", 0.6667, 0.1667, 0.4822], ["C", 0.8333, 0.5, 0.4822], ["C", 0.0, 0.8333, 0.4822], ["C", 0.0, 0.3333, 0.4822], ["Si", 0.1667, 0.6667, 0.4403], ["Si", 0.3333, 0.0, 0.4403], ["Si", 0.1667, 0.1667, 0.4403], ["Si", 0.3333, 0.5, 0.4403], ["Si", 0.5, 0.8333, 0.4403], ["Si", 0.5, 0.3333, 0.4403], ["Si", 0.6667, 0.6667, 0.4403], ["Si", 0.8333, 0.0, 0.4403], ["Si", 0.6667, 0.1667, 0.4403], ["Si", 0.8333, 0.5, 0.4403], ["Si", 0.0, 0.8333, 0.4403], ["Si", 0.0, 0.3333, 0.4403], ["C", 1.0, 0.5, 0.4265], ["C", 0.1667, 0.8333, 0.4265], ["C", 0.0, 0.0, 0.4265], ["C", 0.1667, 0.3333, 0.4265], ["C", 0.3333, 0.6667, 0.4265], ["C", 0.3333, 0.1667, 0.4265], ["C", 0.5, 0.5, 0.4265], ["C", 0.6667, 0.8333, 0.4265], ["C", 0.5, 1.0, 0.4265], ["C", 0.6667, 0.3333, 0.4265], ["C", 0.8333, 0.6667, 0.4265], ["C", 0.8333, 0.1667, 0.4265], ["Si", 1.0, 0.5, 0.3845], ["Si", 0.1667, 0.8333, 0.3845], ["Si", 0.0, 0.0, 0.3845], ["Si", 0.1667, 0.3333, 0.3845], ["Si", 0.3333, 0.6667, 0.3845], ["Si", 0.3333, 0.1667, 0.3845], ["Si", 0.5, 0.5, 0.3845], ["Si", 0.6667, 0.8333, 0.3845], ["Si", 0.5, 1.0, 0.3845], ["Si", 0.6667, 0.3333, 0.3845], ["Si", 0.8333, 0.6667, 0.3845], ["Si", 0.8333, 0.1667, 0.3845], ["C", 0.1667, 0.6667, 0.3705], ["C", 0.3333, 0.0, 0.3705], ["C", 0.1667, 0.1667, 0.3705], ["C", 0.3333, 0.5, 0.3705], ["C", 0.5, 0.8333, 0.3705], ["C", 0.5, 0.3333, 0.3705], ["C", 0.6667, 0.6667, 0.3705], ["C", 0.8333, 0.0, 0.3705], ["C", 0.6667, 0.1667, 0.3705], ["C", 0.8333, 0.5, 0.3705], ["C", 0.0, 0.8333, 0.3705], ["C", 0.0, 0.3333, 0.3705], ["H", 0.1667, 0.6667, 0.3468], ["H", 0.3333, 0.0, 0.3468], ["H", 0.1667, 0.1667, 0.3468], ["H", 0.3333, 0.5, 0.3468], ["H", 0.5, 0.8333, 0.3468], ["H", 0.5, 0.3333, 0.3468], ["H", 0.6667, 0.6667, 0.3468], ["H", 0.8333, 0.0, 0.3468], ["H", 0.6667, 0.1667, 0.3468], ["H", 0.8333, 0.5, 0.3468], ["H", 0.0, 0.8333, 0.3468], ["H", 0.0, 0.3333, 0.3468], ["Si", 0.9992, 0.5007, 0.9993], ["Si", 0.1675, 0.8349, 0.0012], ["Si", 0.0026, 0.0026, 0.0015], ["Si", 0.1693, 0.3326, 0.9999], ["Si", 0.3343, 0.6683, 0.9998], ["Si", 0.3319, 0.1688, 0.9996], ["Si", 0.5047, 0.5051, 0.9983], ["Si", 0.6731, 0.8379, 0.0003], ["Si", 0.5019, 0.0009, 0.0015], ["Si", 0.6678, 0.3316, 0.0], ["Si", 0.8395, 0.6696, 0.9979], ["Si", 0.8334, 0.167, 0.001], ["C", 0.167, 0.6671, 0.0139], ["C", 0.3351, 0.0022, 0.014], ["C", 0.1677, 0.1675, 0.0151], ["C", 0.3362, 0.5025, 0.0129], ["C", 0.5023, 0.8339, 0.0138], ["C", 0.5014, 0.3356, 0.0127], ["C", 0.6718, 0.6694, 0.0129], ["C", 0.8369, 0.0031, 0.0151], ["C", 0.6669, 0.1663, 0.0149], ["C", 0.8329, 0.501, 0.0133], ["C", 0.0016, 0.8347, 0.014], ["C", 0.0017, 0.3349, 0.0132], ["Si", 0.1665, 0.6664, 0.0558], ["Si", 0.3336, 0.0006, 0.056], ["Si", 0.1668, 0.1668, 0.0562], ["Si", 0.334, 0.5005, 0.0553], ["Si", 0.5004, 0.8332, 0.0559], ["Si", 0.5002, 0.3341, 0.0552], ["Si", 0.6678, 0.6668, 0.0552], ["Si", 0.8341, 0.0006, 0.0563], ["Si", 0.6667, 0.1666, 0.0563], ["Si", 0.833, 0.5004, 0.0554], ["Si", 0.9998, 0.8332, 0.0559], ["Si", 0.0004, 0.3337, 0.0555], ["C", 0.1667, 0.5, 0.0697], ["C", 0.3333, 0.8333, 0.0697], ["C", 0.1667, 1.0, 0.0697], ["C", 0.3333, 0.3333, 0.0697], ["C", 0.5, 0.6667, 0.0697], ["C", 0.5, 0.1667, 0.0697], ["C", 0.6667, 0.5, 0.0697], ["C", 0.8333, 0.8333, 0.0697], ["C", 0.6667, 1.0, 0.0697], ["C", 0.8333, 0.3333, 0.0697], ["C", 0.0, 0.6667, 0.0697], ["C", 0.0, 0.1667, 0.0697], ["Si", 0.1667, 0.5, 0.1117], ["Si", 0.3333, 0.8333, 0.1117], ["Si", 0.1667, 1.0, 0.1117], ["Si", 0.3333, 0.3333, 0.1117], ["Si", 0.5, 0.6667, 0.1117], ["Si", 0.5, 0.1667, 0.1117], ["Si", 0.6667, 0.5, 0.1117], ["Si", 0.8333, 0.8333, 0.1117], ["Si", 0.6667, 1.0, 0.1117], ["Si", 0.8333, 0.3333, 0.1117], ["Si", 0.0, 0.6667, 0.1117], ["Si", 0.0, 0.1667, 0.1117], ["C", 0.1667, 0.6667, 0.1257], ["C", 0.3333, 0.0, 0.1257], ["C", 0.1667, 0.1667, 0.1257], ["C", 0.3333, 0.5, 0.1257], ["C", 0.5, 0.8333, 0.1257], ["C", 0.5, 0.3333, 0.1257], ["C", 0.6667, 0.6667, 0.1257], ["C", 0.8333, 0.0, 0.1257], ["C", 0.6667, 0.1667, 0.1257], ["C", 0.8333, 0.5, 0.1257], ["C", 0.0, 0.8333, 0.1257], ["C", 0.0, 0.3333, 0.1257], ["Si", 0.1667, 0.6667, 0.1676], ["Si", 0.3333, 0.0, 0.1676], ["Si", 0.1667, 0.1667, 0.1676], ["Si", 0.3333, 0.5, 0.1676], ["Si", 0.5, 0.8333, 0.1676], ["Si", 0.5, 0.3333, 0.1676], ["Si", 0.6667, 0.6667, 0.1676], ["Si", 0.8333, 0.0, 0.1676], ["Si", 0.6667, 0.1667, 0.1676], ["Si", 0.8333, 0.5, 0.1676], ["Si", 0.0, 0.8333, 0.1676], ["Si", 0.0, 0.3333, 0.1676], ["C", 1.0, 0.5, 0.1814], ["C", 0.1667, 0.8333, 0.1814], ["C", 0.0, 0.0, 0.1814], ["C", 0.1667, 0.3333, 0.1814], ["C", 0.3333, 0.6667, 0.1814], ["C", 0.3333, 0.1667, 0.1814], ["C", 0.5, 0.5, 0.1814], ["C", 0.6667, 0.8333, 0.1814], ["C", 0.5, 1.0, 0.1814], ["C", 0.6667, 0.3333, 0.1814], ["C", 0.8333, 0.6667, 0.1814], ["C", 0.8333, 0.1667, 0.1814], ["Si", 1.0, 0.5, 0.2234], ["Si", 0.1667, 0.8333, 0.2234], ["Si", 0.0, 0.0, 0.2234], ["Si", 0.1667, 0.3333, 0.2234], ["Si", 0.3333, 0.6667, 0.2234], ["Si", 0.3333, 0.1667, 0.2234], ["Si", 0.5, 0.5, 0.2234], ["Si", 0.6667, 0.8333, 0.2234], ["Si", 0.5, 1.0, 0.2234], ["Si", 0.6667, 0.3333, 0.2234], ["Si", 0.8333, 0.6667, 0.2234], ["Si", 0.8333, 0.1667, 0.2234], ["C", 0.1667, 0.6667, 0.2374], ["C", 0.3333, 0.0, 0.2374], ["C", 0.1667, 0.1667, 0.2374], ["C", 0.3333, 0.5, 0.2374], ["C", 0.5, 0.8333, 0.2374], ["C", 0.5, 0.3333, 0.2374], ["C", 0.6667, 0.6667, 0.2374], ["C", 0.8333, 0.0, 0.2374], ["C", 0.6667, 0.1667, 0.2374], ["C", 0.8333, 0.5, 0.2374], ["C", 0.0, 0.8333, 0.2374], ["C", 0.0, 0.3333, 0.2374], ["H", 0.1667, 0.6667, 0.2611], ["H", 0.3333, 0.0, 0.2611], ["H", 0.1667, 0.1667, 0.2611], ["H", 0.3333, 0.5, 0.2611], ["H", 0.5, 0.8333, 0.2611], ["H", 0.5, 0.3333, 0.2611], ["H", 0.6667, 0.6667, 0.2611], ["H", 0.8333, 0.0, 0.2611], ["H", 0.6667, 0.1667, 0.2611], ["H", 0.8333, 0.5, 0.2611], ["H", 0.0, 0.8333, 0.2611], ["H", 0.0, 0.3333, 0.2611], ["O", 0.4931, 0.3287, 0.8631], ["O", 0.1028, 0.7721, 0.8556], ["Ti", 0.9799, 0.1791, 0.6733], ["O", 0.3157, 0.1682, 0.9639], ["Zr", 0.6573, 0.015, 0.7153], ["O", 0.5771, 0.6791, 0.8999], ["O", 0.6705, 0.3097, 0.9641], ["O", 0.1662, 0.209, 0.696], ["O", 0.3405, 0.164, 0.8058], ["O", 0.8027, 0.2957, 0.9142], ["O", 0.8317, 0.4765, 0.8739], ["Ti", 0.933, 0.5977, 0.845], ["O", 0.4209, 0.0774, 0.754], ["O", 0.6986, 0.0061, 0.9143], ["Ti", 0.2203, 0.9204, 0.8816], ["O", 0.366, 0.5136, 0.6914], ["O", 0.0026, 0.5075, 0.6435], ["O", 0.3221, 0.9883, 0.693], ["O", 0.8242, 0.6887, 0.6441], ["Ti", 0.7493, 0.3483, 0.7278], ["O", 0.0, 0.0019, 0.9646], ["O", 0.7587, 0.1873, 0.7474], ["Ti", 0.908, 0.1081, 0.8328], ["O", 0.6621, 0.1973, 0.8589], ["O", 0.0618, 0.4878, 0.9062], ["O", 0.3438, 0.1877, 0.6442], ["Ti", 0.5022, 0.6873, 0.6732], ["O", 0.0157, 0.1797, 0.9199], ["O", 0.001, 0.3385, 0.6932], ["Ti", 0.6351, 0.3149, 0.8825], ["O", 0.0183, 0.2644, 0.7951], ["Ti", 0.0875, 0.8234, 0.7168], ["Ti", 0.973, 0.3031, 0.8982], ["Ti", 0.0272, 0.6517, 0.7741], ["O", 0.8436, 0.4806, 0.6981], ["O", 0.3119, 0.8458, 0.907], ["Ti", 0.8253, 0.8254, 0.6692], ["O", 0.0581, 0.803, 0.8002], ["Ti", 0.6457, 0.1623, 0.9377], ["O", 0.9577, 0.7105, 0.7445], ["Ti", 0.326, 0.1928, 0.8446], ["O", 0.4873, 0.8434, 0.6901], ["Ti", 0.3981, 0.901, 0.7679], ["O", 0.6348, 0.2566, 0.7985], ["O", 0.4319, 0.2802, 0.6956], ["Ti", 0.4942, 0.1759, 0.6698], ["O", 0.2931, 0.2687, 0.7591], ["O", 0.4789, 0.0112, 0.6452], ["O", 0.1782, 0.3204, 0.9644], ["Zr", 0.8979, 0.5213, 0.9263], ["Ti", 0.5304, 0.5133, 0.9218], ["Ti", 0.3273, 0.8367, 0.9451], ["O", 0.6132, 0.3701, 0.7464], ["O", 0.5424, 0.8934, 0.7494], ["Ti", 0.3318, 0.3562, 0.6712], ["O", 0.6737, 0.4724, 0.9156], ["O", 0.1465, 0.9951, 0.7366], ["O", 0.164, 0.009, 0.9161], ["Zr", 0.8408, 0.294, 0.7882], ["O", 0.4951, 0.9971, 0.9638], ["O", 0.1663, 0.322, 0.645], ["Ti", 0.4918, 0.2403, 0.7756], ["O", 0.38, 0.0307, 0.8585], ["O", 0.148, 0.032, 0.8584], ["O", 0.635, 0.3092, 0.645], ["O", 0.9903, 0.5032, 0.9636], ["O", 0.8669, 0.6819, 0.9616], ["Ti", 0.997, 0.8556, 0.9334], ["O", 0.6962, 0.8602, 0.9647], ["O", 0.9678, 0.2556, 0.8592], ["O", 0.482, 0.5043, 0.6443], ["O", 0.8363, 0.0265, 0.6954], ["Ti", 0.0115, 0.8782, 0.8306], ["O", 0.2394, 0.2998, 0.8301], ["O", 0.4399, 0.9313, 0.8062], ["O", 0.2144, 0.7402, 0.7611], ["Ti", 0.8336, 0.009, 0.9407], ["O", 0.8154, 0.1518, 0.9648], ["Ti", 0.0096, 0.5079, 0.683], ["O", 0.1835, 0.8341, 0.6431], ["O", 0.6603, 0.8237, 0.6435], ["O", 0.5589, 0.8894, 0.8616], ["O", 0.1741, 0.84, 0.9642], ["O", 0.8558, 0.1783, 0.6443], ["Ti", 0.2074, 0.2083, 0.9362], ["O", 0.7473, 0.0938, 0.8162], ["O", 0.6293, 0.1792, 0.6993], ["O", 0.0092, 0.7256, 0.9107], ["Ti", 0.2698, 0.1698, 0.7235], ["O", 0.8547, 0.879, 0.9154], ["O", 0.1532, 0.6973, 0.6959], ["Ti", 0.1695, 0.2214, 0.7947], ["O", 0.3345, 0.6876, 0.9633], ["O", 0.5164, 0.522, 0.9623], ["Ti", 0.3139, 0.8427, 0.6712], ["O", 0.8345, 0.9461, 0.8565], ["O", 0.909, 0.4529, 0.7561], ["Ti", 0.5509, 0.0242, 0.8394], ["O", 0.3481, 0.351, 0.9149], ["O", 0.9747, 0.0041, 0.6456], ["O", 0.8468, 0.7042, 0.8389], ["O", 0.0187, 0.0376, 0.8089], ["O", 0.5266, 0.1699, 0.9128], ["O", 0.9426, 0.5067, 0.8105], ["Ti", 0.6837, 0.8638, 0.8853], ["O", 0.6641, 0.7233, 0.6929], ["O", 0.9725, 0.8379, 0.6917], ["O", 0.3448, 0.6883, 0.6449]]}, "structure_after_r2scan": {"lattice_angstrom": [[9.228, 5.328, 0.0], [-9.228, 5.328, 0.0], [0.0, 0.0, 45.081]], "sites_fractional": [["Si", 0.9977, 0.5005, 0.608], ["Si", 0.1665, 0.833, 0.6067], ["Si", 0.9952, 0.0006, 0.609], ["Si", 0.1644, 0.3324, 0.6076], ["Si", 0.3325, 0.668, 0.6077], ["Si", 0.3313, 0.1678, 0.6076], ["Si", 0.4977, 0.5008, 0.6071], ["Si", 0.6642, 0.8327, 0.6075], ["Si", 0.4964, 0.0011, 0.6079], ["Si", 0.66, 0.3293, 0.6092], ["Si", 0.8314, 0.6696, 0.6085], ["Si", 0.834, 0.1676, 0.608], ["C", 0.1648, 0.6651, 0.5936], ["C", 0.3319, 0.002, 0.5934], ["C", 0.1633, 0.1652, 0.5944], ["C", 0.3307, 0.5003, 0.594], ["C", 0.4987, 0.8352, 0.5942], ["C", 0.4984, 0.3343, 0.5939], ["C", 0.6647, 0.6665, 0.5937], ["C", 0.8305, 0.9997, 0.5939], ["C", 0.6658, 0.1665, 0.5948], ["C", 0.8287, 0.4993, 0.5958], ["C", 0.9991, 0.8351, 0.5947], ["C", 0.9992, 0.3348, 0.5941], ["Si", 0.1664, 0.6658, 0.552], ["Si", 0.3332, 0.0006, 0.5519], ["Si", 0.1657, 0.1658, 0.5523], ["Si", 0.3325, 0.5, 0.5521], ["Si", 0.4999, 0.834, 0.5522], ["Si", 0.5, 0.3336, 0.5521], ["Si", 0.6664, 0.6664, 0.552], ["Si", 0.8328, 0.9998, 0.5522], ["Si", 0.6665, 0.1664, 0.5525], ["Si", 0.8319, 0.4996, 0.5528], ["Si", 0.9998, 0.834, 0.5524], ["Si", 0.0001, 0.3337, 0.5522], ["C", 0.1667, 0.5, 0.5382], ["C", 0.3333, 0.8333, 0.5382], ["C", 0.1667, 1.0, 0.5382], ["C", 0.3333, 0.3333, 0.5382], ["C", 0.5, 0.6667, 0.5382], ["C", 0.5, 0.1667, 0.5382], ["C", 0.6667, 0.5, 0.5382], ["C", 0.8333, 0.8333, 0.5382], ["C", 0.6667, 1.0, 0.5382], ["C", 0.8333, 0.3333, 0.5382], ["C", 0.0, 0.6667, 0.5382], ["C", 0.0, 0.1667, 0.5382], ["Si", 0.1667, 0.5, 0.4962], ["Si", 0.3333, 0.8333, 0.4962], ["Si", 0.1667, 1.0, 0.4962], ["Si", 0.3333, 0.3333, 0.4962], ["Si", 0.5, 0.6667, 0.4962], ["Si", 0.5, 0.1667, 0.4962], ["Si", 0.6667, 0.5, 0.4962], ["Si", 0.8333, 0.8333, 0.4962], ["Si", 0.6667, 1.0, 0.4962], ["Si", 0.8333, 0.3333, 0.4962], ["Si", 0.0, 0.6667, 0.4962], ["Si", 0.0, 0.1667, 0.4962], ["C", 0.1667, 0.6667, 0.4822], ["C", 0.3333, 0.0, 0.4822], ["C", 0.1667, 0.1667, 0.4822], ["C", 0.3333, 0.5, 0.4822], ["C", 0.5, 0.8333, 0.4822], ["C", 0.5, 0.3333, 0.4822], ["C", 0.6667, 0.6667, 0.4822], ["C", 0.8333, 0.0, 0.4822], ["C", 0.6667, 0.1667, 0.4822], ["C", 0.8333, 0.5, 0.4822], ["C", 0.0, 0.8333, 0.4822], ["C", 0.0, 0.3333, 0.4822], ["Si", 0.1667, 0.6667, 0.4403], ["Si", 0.3333, 0.0, 0.4403], ["Si", 0.1667, 0.1667, 0.4403], ["Si", 0.3333, 0.5, 0.4403], ["Si", 0.5, 0.8333, 0.4403], ["Si", 0.5, 0.3333, 0.4403], ["Si", 0.6667, 0.6667, 0.4403], ["Si", 0.8333, 0.0, 0.4403], ["Si", 0.6667, 0.1667, 0.4403], ["Si", 0.8333, 0.5, 0.4403], ["Si", 0.0, 0.8333, 0.4403], ["Si", 0.0, 0.3333, 0.4403], ["C", 1.0, 0.5, 0.4265], ["C", 0.1667, 0.8333, 0.4265], ["C", 0.0, 0.0, 0.4265], ["C", 0.1667, 0.3333, 0.4265], ["C", 0.3333, 0.6667, 0.4265], ["C", 0.3333, 0.1667, 0.4265], ["C", 0.5, 0.5, 0.4265], ["C", 0.6667, 0.8333, 0.4265], ["C", 0.5, 1.0, 0.4265], ["C", 0.6667, 0.3333, 0.4265], ["C", 0.8333, 0.6667, 0.4265], ["C", 0.8333, 0.1667, 0.4265], ["Si", 1.0, 0.5, 0.3845], ["Si", 0.1667, 0.8333, 0.3845], ["Si", 0.0, 0.0, 0.3845], ["Si", 0.1667, 0.3333, 0.3845], ["Si", 0.3333, 0.6667, 0.3845], ["Si", 0.3333, 0.1667, 0.3845], ["Si", 0.5, 0.5, 0.3845], ["Si", 0.6667, 0.8333, 0.3845], ["Si", 0.5, 1.0, 0.3845], ["Si", 0.6667, 0.3333, 0.3845], ["Si", 0.8333, 0.6667, 0.3845], ["Si", 0.8333, 0.1667, 0.3845], ["C", 0.1667, 0.6667, 0.3705], ["C", 0.3333, 0.0, 0.3705], ["C", 0.1667, 0.1667, 0.3705], ["C", 0.3333, 0.5, 0.3705], ["C", 0.5, 0.8333, 0.3705], ["C", 0.5, 0.3333, 0.3705], ["C", 0.6667, 0.6667, 0.3705], ["C", 0.8333, 0.0, 0.3705], ["C", 0.6667, 0.1667, 0.3705], ["C", 0.8333, 0.5, 0.3705], ["C", 0.0, 0.8333, 0.3705], ["C", 0.0, 0.3333, 0.3705], ["H", 0.1667, 0.6667, 0.3468], ["H", 0.3333, 0.0, 0.3468], ["H", 0.1667, 0.1667, 0.3468], ["H", 0.3333, 0.5, 0.3468], ["H", 0.5, 0.8333, 0.3468], ["H", 0.5, 0.3333, 0.3468], ["H", 0.6667, 0.6667, 0.3468], ["H", 0.8333, 0.0, 0.3468], ["H", 0.6667, 0.1667, 0.3468], ["H", 0.8333, 0.5, 0.3468], ["H", 0.0, 0.8333, 0.3468], ["H", 0.0, 0.3333, 0.3468], ["Si", 0.9995, 0.4983, 0.9992], ["Si", 0.1669, 0.8328, 0.0012], ["Si", 0.0029, 0.0004, 0.0013], ["Si", 0.1694, 0.3307, 0.9995], ["Si", 0.3341, 0.6668, 0.9999], ["Si", 0.3318, 0.1662, 0.9995], ["Si", 0.5044, 0.5024, 0.9985], ["Si", 0.6723, 0.8349, 0.0005], ["Si", 0.5011, 0.9984, 0.0017], ["Si", 0.6686, 0.3301, 0.9997], ["Si", 0.8388, 0.6665, 0.998], ["Si", 0.8333, 0.1644, 0.0009], ["C", 0.1667, 0.6653, 0.0138], ["C", 0.3346, 0.0001, 0.0139], ["C", 0.1679, 0.1658, 0.0149], ["C", 0.3359, 0.5007, 0.0127], ["C", 0.5023, 0.8321, 0.0139], ["C", 0.5017, 0.3333, 0.0125], ["C", 0.6712, 0.6668, 0.0129], ["C", 0.8369, 0.0009, 0.0149], ["C", 0.6669, 0.1646, 0.0146], ["C", 0.8333, 0.4987, 0.0133], ["C", 0.0012, 0.8326, 0.0139], ["C", 0.0018, 0.3327, 0.013], ["Si", 0.1663, 0.666, 0.0557], ["Si", 0.3334, 0.0002, 0.0559], ["Si", 0.1667, 0.1665, 0.0561], ["Si", 0.3338, 0.5002, 0.0553], ["Si", 0.5004, 0.8328, 0.0559], ["Si", 0.5003, 0.3335, 0.0551], ["Si", 0.6677, 0.6664, 0.0552], ["Si", 0.8342, 0.0003, 0.0563], ["Si", 0.6665, 0.1663, 0.0562], ["Si", 0.8329, 0.4999, 0.0553], ["Si", 0.9998, 0.8328, 0.0559], ["Si", 0.0004, 0.3332, 0.0554], ["C", 0.1667, 0.5, 0.0697], ["C", 0.3333, 0.8333, 0.0697], ["C", 0.1667, 1.0, 0.0697], ["C", 0.3333, 0.3333, 0.0697], ["C", 0.5, 0.6667, 0.0697], ["C", 0.5, 0.1667, 0.0697], ["C", 0.6667, 0.5, 0.0697], ["C", 0.8333, 0.8333, 0.0697], ["C", 0.6667, 1.0, 0.0697], ["C", 0.8333, 0.3333, 0.0697], ["C", 0.0, 0.6667, 0.0697], ["C", 0.0, 0.1667, 0.0697], ["Si", 0.1667, 0.5, 0.1117], ["Si", 0.3333, 0.8333, 0.1117], ["Si", 0.1667, 1.0, 0.1117], ["Si", 0.3333, 0.3333, 0.1117], ["Si", 0.5, 0.6667, 0.1117], ["Si", 0.5, 0.1667, 0.1117], ["Si", 0.6667, 0.5, 0.1117], ["Si", 0.8333, 0.8333, 0.1117], ["Si", 0.6667, 1.0, 0.1117], ["Si", 0.8333, 0.3333, 0.1117], ["Si", 0.0, 0.6667, 0.1117], ["Si", 0.0, 0.1667, 0.1117], ["C", 0.1667, 0.6667, 0.1257], ["C", 0.3333, 0.0, 0.1257], ["C", 0.1667, 0.1667, 0.1257], ["C", 0.3333, 0.5, 0.1257], ["C", 0.5, 0.8333, 0.1257], ["C", 0.5, 0.3333, 0.1257], ["C", 0.6667, 0.6667, 0.1257], ["C", 0.8333, 0.0, 0.1257], ["C", 0.6667, 0.1667, 0.1257], ["C", 0.8333, 0.5, 0.1257], ["C", 0.0, 0.8333, 0.1257], ["C", 0.0, 0.3333, 0.1257], ["Si", 0.1667, 0.6667, 0.1676], ["Si", 0.3333, 0.0, 0.1676], ["Si", 0.1667, 0.1667, 0.1676], ["Si", 0.3333, 0.5, 0.1676], ["Si", 0.5, 0.8333, 0.1676], ["Si", 0.5, 0.3333, 0.1676], ["Si", 0.6667, 0.6667, 0.1676], ["Si", 0.8333, 0.0, 0.1676], ["Si", 0.6667, 0.1667, 0.1676], ["Si", 0.8333, 0.5, 0.1676], ["Si", 0.0, 0.8333, 0.1676], ["Si", 0.0, 0.3333, 0.1676], ["C", 1.0, 0.5, 0.1814], ["C", 0.1667, 0.8333, 0.1814], ["C", 0.0, 0.0, 0.1814], ["C", 0.1667, 0.3333, 0.1814], ["C", 0.3333, 0.6667, 0.1814], ["C", 0.3333, 0.1667, 0.1814], ["C", 0.5, 0.5, 0.1814], ["C", 0.6667, 0.8333, 0.1814], ["C", 0.5, 1.0, 0.1814], ["C", 0.6667, 0.3333, 0.1814], ["C", 0.8333, 0.6667, 0.1814], ["C", 0.8333, 0.1667, 0.1814], ["Si", 1.0, 0.5, 0.2234], ["Si", 0.1667, 0.8333, 0.2234], ["Si", 0.0, 0.0, 0.2234], ["Si", 0.1667, 0.3333, 0.2234], ["Si", 0.3333, 0.6667, 0.2234], ["Si", 0.3333, 0.1667, 0.2234], ["Si", 0.5, 0.5, 0.2234], ["Si", 0.6667, 0.8333, 0.2234], ["Si", 0.5, 1.0, 0.2234], ["Si", 0.6667, 0.3333, 0.2234], ["Si", 0.8333, 0.6667, 0.2234], ["Si", 0.8333, 0.1667, 0.2234], ["C", 0.1667, 0.6667, 0.2374], ["C", 0.3333, 0.0, 0.2374], ["C", 0.1667, 0.1667, 0.2374], ["C", 0.3333, 0.5, 0.2374], ["C", 0.5, 0.8333, 0.2374], ["C", 0.5, 0.3333, 0.2374], ["C", 0.6667, 0.6667, 0.2374], ["C", 0.8333, 0.0, 0.2374], ["C", 0.6667, 0.1667, 0.2374], ["C", 0.8333, 0.5, 0.2374], ["C", 0.0, 0.8333, 0.2374], ["C", 0.0, 0.3333, 0.2374], ["H", 0.1667, 0.6667, 0.2611], ["H", 0.3333, 0.0, 0.2611], ["H", 0.1667, 0.1667, 0.2611], ["H", 0.3333, 0.5, 0.2611], ["H", 0.5, 0.8333, 0.2611], ["H", 0.5, 0.3333, 0.2611], ["H", 0.6667, 0.6667, 0.2611], ["H", 0.8333, 0.0, 0.2611], ["H", 0.6667, 0.1667, 0.2611], ["H", 0.8333, 0.5, 0.2611], ["H", 0.0, 0.8333, 0.2611], ["H", 0.0, 0.3333, 0.2611], ["O", 0.4941, 0.3039, 0.8596], ["O", 0.1079, 0.7558, 0.8556], ["Ti", 0.9745, 0.1754, 0.6731], ["O", 0.3148, 0.1617, 0.9636], ["Zr", 0.6464, 0.9809, 0.7183], ["O", 0.5742, 0.664, 0.9005], ["O", 0.6763, 0.311, 0.9634], ["O", 0.1604, 0.2072, 0.6943], ["O", 0.3253, 0.1216, 0.799], ["O", 0.7993, 0.2847, 0.9137], ["O", 0.8246, 0.466, 0.873], ["Ti", 0.9387, 0.5797, 0.8447], ["O", 0.4294, 0.9707, 0.7502], ["O", 0.6997, 0.9974, 0.9142], ["Ti", 0.2242, 0.9095, 0.8808], ["O", 0.369, 0.5051, 0.6909], ["O", 0.9941, 0.5023, 0.6443], ["O", 0.3199, 0.9731, 0.6906], ["O", 0.8322, 0.6913, 0.6447], ["Ti", 0.7261, 0.312, 0.729], ["O", 0.0025, 0.9982, 0.9642], ["O", 0.751, 0.162, 0.7483], ["Ti", 0.9098, 0.0787, 0.8344], ["O", 0.6695, 0.1805, 0.8597], ["O", 0.0546, 0.4739, 0.9044], ["O", 0.3417, 0.1823, 0.644], ["Ti", 0.5062, 0.6775, 0.6731], ["O", 0.0143, 0.1702, 0.9199], ["O", 0.9996, 0.3394, 0.6929], ["Ti", 0.6336, 0.2968, 0.8817], ["O", 0.0097, 0.2411, 0.7956], ["Ti", 0.1289, 0.8544, 0.7135], ["Ti", 0.9688, 0.2891, 0.8974], ["Ti", 0.0477, 0.621, 0.773], ["O", 0.8209, 0.4539, 0.7009], ["O", 0.3156, 0.8379, 0.9065], ["Ti", 0.8336, 0.8266, 0.6698], ["O", 0.0906, 0.7816, 0.7978], ["Ti", 0.6458, 0.1563, 0.9384], ["O", 0.0337, 0.7177, 0.7421], ["Ti", 0.3336, 0.1703, 0.8395], ["O", 0.4811, 0.827, 0.691], ["Ti", 0.4158, 0.8149, 0.77], ["O", 0.6189, 0.1952, 0.8011], ["O", 0.429, 0.2766, 0.6949], ["Ti", 0.4924, 0.1627, 0.6701], ["O", 0.2553, 0.287, 0.7579], ["O", 0.4787, 0.0034, 0.6447], ["O", 0.179, 0.3171, 0.9639], ["Zr", 0.8907, 0.508, 0.9273], ["Ti", 0.527, 0.4994, 0.9223], ["Ti", 0.3261, 0.8337, 0.945], ["O", 0.5546, 0.2767, 0.7482], ["O", 0.5749, 0.8345, 0.7513], ["Ti", 0.3303, 0.349, 0.6686], ["O", 0.6678, 0.4566, 0.9149], ["O", 0.2007, 0.0247, 0.7368], ["O", 0.1636, 0.9971, 0.9144], ["Zr", 0.8357, 0.2689, 0.7904], ["O", 0.4939, 0.9932, 0.9638], ["O", 0.1655, 0.3206, 0.6443], ["Ti", 0.4726, 0.1289, 0.7751], ["O", 0.3837, 0.0111, 0.856], ["O", 0.1578, 0.0183, 0.8551], ["O", 0.6314, 0.2998, 0.6454], ["O", 0.9929, 0.4991, 0.9633], ["O", 0.8654, 0.675, 0.9616], ["Ti", 0.9988, 0.8457, 0.9334], ["O", 0.6937, 0.8534, 0.9648], ["O", 0.9719, 0.2341, 0.8591], ["O", 0.4836, 0.5012, 0.6437], ["O", 0.8314, 0.0227, 0.6952], ["Ti", 0.0342, 0.8586, 0.8257], ["O", 0.2518, 0.2802, 0.827], ["O", 0.4511, 0.8984, 0.8056], ["O", 0.2273, 0.6497, 0.7685], ["Ti", 0.8324, 0.9996, 0.9412], ["O", 0.8145, 0.1465, 0.9646], ["Ti", 0.9934, 0.5007, 0.684], ["O", 0.1817, 0.8264, 0.6422], ["O", 0.6633, 0.8201, 0.6439], ["O", 0.5592, 0.8734, 0.8621], ["O", 0.1728, 0.8377, 0.9639], ["O", 0.8535, 0.1751, 0.644], ["Ti", 0.2053, 0.2016, 0.9366], ["O", 0.7508, 0.0649, 0.8175], ["O", 0.6204, 0.155, 0.6998], ["O", 0.0059, 0.7114, 0.9111], ["Ti", 0.2752, 0.2047, 0.7242], ["O", 0.8534, 0.8676, 0.9163], ["O", 0.1534, 0.6903, 0.6934], ["Ti", 0.1612, 0.2044, 0.7927], ["O", 0.3338, 0.6867, 0.9632], ["O", 0.5157, 0.5142, 0.9623], ["Ti", 0.311, 0.8231, 0.6688], ["O", 0.8305, 0.922, 0.8586], ["O", 0.8824, 0.4283, 0.7583], ["Ti", 0.5579, 0.0079, 0.839], ["O", 0.3462, 0.3398, 0.9141], ["O", 0.9752, 0.0023, 0.6457], ["O", 0.8642, 0.6915, 0.8327], ["O", 0.0155, 0.0118, 0.8077], ["O", 0.5246, 0.1562, 0.9125], ["O", 0.9447, 0.4779, 0.812], ["Ti", 0.683, 0.8495, 0.8868], ["O", 0.6694, 0.7207, 0.6932], ["O", 0.9837, 0.85, 0.6944], ["O", 0.347, 0.6826, 0.6442]]}, "definitions": "The barrier for holes is the channel's valence edge less the insulator's, and that for electrons is the insulator's conduction edge less the channel's. By our own rule, the glass's valence edge passes over one filled level for every 20 anions, which in oxides usually puts it 0.2 to 0.7 eV under the highest, and with nitrogen can put it further. Its conduction edge passes over up to as many empty levels that are spread over fewer than ten atoms.", "notes_on_the_results": {"known_limit": "Against 12 measured cases on GaN and SiC, ten of this method's conduction edges were within about 0.8 eV, as often high as low. MgO's was about 3 eV too low, and that of an oxide of Al and Ti 1.5 eV too high. So a change in the barrier for electrons between insulators was no better than predicting none. "}, "run_times": ["r²SCAN and HSE06 on the channel's crystal (8 atoms): 8 s on 16 vCPUs (Intel Xeon).", "melt, quench and vibrations of the glass with PET-MAD, 6 runs (102 atoms): 1,871 to 3,181 s each on 4 vCPUs (AMD EPYC).", "r²SCAN relaxation of the glass in the DFT code, 6 runs (102 atoms): 281 to 571 s each on 16 vCPUs (AMD EPYC, Intel Xeon).", "levels of the glass in the DFT code, once with HSE06 and twice with dielectric-dependent PBE0, 6 runs (102 atoms): 290 to 470 s each on 16 vCPUs (AMD EPYC, Intel Xeon).", "melt and quench of the insulator on the channel with PET-MAD, 10 runs (276 atoms): 709 to 1,585 s each on 16 vCPUs (AMD EPYC, Intel Xeon).", "r²SCAN relaxation of the stack in the DFT code, 10 runs (372 atoms): 201 to 613 s each on 16 vCPUs (AMD EPYC, Intel Xeon)."]}